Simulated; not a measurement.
{"formula": "Ba3Zn2In3", "space_group": "Cmcm", "property": "orbital make-up of the electronic states", "method": {"name": "r²SCAN, with Löwdin's projections of the states", "program": "our DFT code", "known_error": "In our tests on 61 crystals, our DFT code and VASP agreed within 0.05 eV on a centre and 1 point on a share nine times in ten, but another choice of orbitals often changes a share by 10 to 60% of itself, and typically moves a centre by 0.1 eV, or by 0.3 for an early metal's d and 0.7 for a metal's p."}, "notes": ["Our DFT code projects the states on free atoms' orbitals, made orthogonal by Löwdin's method, and our own script averages over energy, so counts and shares are approximate.", "A shell's centre is the mean energy of the middle 80% of its filled states, over all its element's atoms, and its marks are the means around their 10% and 90% points. Its count includes its share of the bonds, so a formally empty shell has one too.", "In our tests against measurement (in arXiv:1505.05245 and arXiv:2007.11150), r²SCAN put the d states of Zn and Cd 1.6 to 3.2 eV too high.", "Energies are from the Fermi level, and states are counted down to −17 eV. A shell may have gaps between its marks, so its centre is a mean and needn't be a level. Weight in a distant band can pull a mark far out, and the centre too.", "Densities of states are of both spins, and are converged to about 5%, except beside narrow peaks and in dips. Those at the Fermi level are averaged over about 0.1 eV, so beside a steep edge they take in its tail.", "The rest of the states lies in shells that aren't named, such as most elements' outer s, or in no orbital, as between the atoms. Most metals' empty p shells aren't projected on, so their neighbours' counts and shares take in part of that weight.", "The empty d shell of Ba is projected on for the shares, and not for the counts.", "The d shell of Ba is wide enough to take in part of the neighbours' states, so its weight at the Fermi level can be too high.", "These states are calculated without spin–orbit coupling, which would split Ba 5p and In 5p."], "structure": {"cell": {"a": 4.59, "b": 12.812, "c": 17.752}, "sites": [["Ba", "4c", 0, 0.1663, 0.25], ["Ba", "8f", 0, 0.4606, 0.1043], ["Zn", "8f", 0, 0.2439, 0.6125], ["In", "4c", 0, 0.8747, 0.25], ["In", "8f", 0, 0.1782, 0.0355]], "relaxed_in": "r²SCAN", "starting_structure": "a calculated one from the Alexandria database"}, "values": {"filled_shells": {"Ba 5p": {"electrons_per_atom": 6.0, "centre_eV": -14.14, "lower_mark_eV": -14.5, "upper_mark_eV": -13.9}, "Zn 3d": {"electrons_per_atom": 10.0, "centre_eV": -7.27, "lower_mark_eV": -7.4, "upper_mark_eV": -7.2}, "In 5s": {"electrons_per_atom": 1.6, "centre_eV": -5.09, "lower_mark_eV": -7.6, "upper_mark_eV": -2.3}, "In 5p": {"electrons_per_atom": 3.1, "centre_eV": -1.57, "lower_mark_eV": -5.9, "upper_mark_eV": -0.3}}, "states_at_the_fermi_level_per_eV_per_atom": 0.54, "mean_states_per_eV_per_atom_in_ranges_from_the_fermi_level": {"−1.5 to 0 eV": 0.67, "−0.3 to 0 eV": 0.57, "0 to 0.3 eV": 0.53, "0 to 1.5 eV": 0.6}, "shares_at_the_fermi_level_percent": {"Ba 5d": 46, "In 5p": 41, "In 5s": 2, "the rest": 12}, "states_at_the_fermi_level_per_eV_per_atom_of_its_element": {"Ba 5d": 0.66, "Zn 3d": 0.008, "In 5s": 0.028, "In 5p": 0.59}}, "ground_state": {"method": "r²SCAN", "program": "our DFT code", "energy_above_hull_meV_per_atom": 42, "magnetic_order": "none"}, "notes_on_the_results": {"notes": ["Within 1.5 eV of the Fermi level the density of states, per eV and atom and averaged over about 0.1 eV, is highest (0.85) at +0.70 eV. Within 1.5 eV of the Fermi level it is lowest (0.41) at the lower end of that range."]}, "run_times": {"this_property": ["Our DFT code, r²SCAN single point with density of states, 2 runs (16 atoms, 192 k-points, 900-point k-mesh for the density of states): 90 to 94 s each on 16 vCPUs (AMD EPYC).", "Of these, the runs added for the analysis of the shells (methods run: r²SCAN) used 25 vCPU-minutes.", "Of these, the runs added for the analysis of the Fermi level (methods run: r²SCAN) used 24 vCPU-minutes.", "A calculation may also rest on runs that weren't added for it."]}}